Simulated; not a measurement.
{"formula": "CsEr2Ag3Te5", "space_group": "Cmcm", "property": "electric field gradients and quadrupole couplings", "method": {"name": "r²SCAN+rVV10", "program": "our DFT code", "known_error": "In our tests on 74 crystals, 83 quadrupole couplings of various elements lay typically 10% from the measured ones, and within 25% four times in five, though small ones can be far off."}, "notes": ["The gradients are for atoms at rest. Vzz is the tensor's principal value of largest size. A coupling is the size of eQVzz/h, for the isotope's tabulated quadrupole moment Q (Stone, IAEA, INDC(NDS)-0833, 2021). A site's number counts its element's sites in the structure's order.", "Spin–orbit coupling is left out, which can move the gradients at and beside Te. In our tests it moved some heavy elements' by next to nothing, and Bi's in Bi₂Se₃ by over half.", "Any hyperfine field from the 4f moments of Er is left out.", "The remaining notes are on the crystal's structure and ground state.", "Er is calculated as trivalent, with its 4f electrons held in the core, so their moment and levels are left out. Its PAW file is pslibrary's, regenerated with an added f projector that was set by agreement with VASP.", "r²SCAN+rVV10 puts Cu's and Ag's filled d levels too high, so such a compound's gap is typically 0.6 to 1.1 eV too narrow, and can close.", "With spin–orbit coupling a gap in r²SCAN+rVV10 is usually too narrow, so it needn't be nearer the real one than the gap without.", "The ground state's values with spin–orbit coupling are our DFT code's without it, plus the changes that VASP finds in r²SCAN, since our DFT code can't add it with our PAW files that hold 4f electrons in the core."], "caution": "Some of these results are doubtful; see the notes after them.", "values": {"sites": {"Cs": {"Vzz_1e21_V_per_m2": 4.18, "asymmetry": 0.2, "Vzz_axis": "along a", "isotope": "133Cs", "quadrupole_coupling_size_MHz": 0.347, "highest_NQR_line_MHz": 0.074}, "Ag1": {"Vzz_1e21_V_per_m2": -6.06, "asymmetry": 0.54}, "Ag2": {"Vzz_1e21_V_per_m2": -0.42, "asymmetry": 0.61}, "Er": {"Vzz_1e21_V_per_m2": null}, "Te1": {"Vzz_1e21_V_per_m2": 8.37, "asymmetry": 0.96}, "Te2": {"Vzz_1e21_V_per_m2": -16.5, "asymmetry": 0.53}, "Te3": {"Vzz_1e21_V_per_m2": 25.8, "asymmetry": 0.2}}}, "structure": {"cell": {"a": 4.497, "b": 16.239, "c": 18.397}, "sites": [["Cs", "4c", 0, 0.0558, 0.25], ["Ag", "4c", 0, 0.3403, 0.25], ["Ag", "8f", 0, 0.4194, 0.5355], ["Er", "8f", 0, 0.1935, 0.5947], ["Te", "4c", 0, 0.7425, 0.25], ["Te", "8f", 0, 0.1774, 0.0706], ["Te", "8f", 0, 0.4334, 0.1187]], "relaxed_in": "r²SCAN+rVV10", "starting_structure": "a measured one from the Crystallography Open Database"}, "ground_state": {"method": "r²SCAN+rVV10", "program": "our DFT code", "energy_above_hull_meV_per_atom": 0, "magnetic_order_without_4f_moments": "none"}, "notes_on_the_results": {"notes": ["In 10²¹ V/m², Vzz comes out as −5.0 (asymmetry 0.34) at Er. That isn't given as a value, since the 4f electrons are frozen as a round shell, which leaves out their own gradient.", "Where the asymmetry is near 1, Vzz's sign and axis say little.", "The remaining notes are on the crystal's structure and ground state.", "The ground state's band edges weren't searched for again with spin–orbit coupling, so its gap with that may be too wide."]}, "run_times": {"this_property": ["Our DFT code, r²SCAN+rVV10 single point with electric field gradients (22 atoms, 54 k-points): 26 s on 16 vCPUs (AMD EPYC)."]}}